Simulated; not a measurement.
{"subject": "Diffusion of one Co adatom on Al(111) under 3% of biaxial compression", "series": ["Adatoms on Al(111) under 3% of biaxial compression, in which the adatom changes", "Co adatoms on Al(111), under strain, in which the biaxial strain changes"], "substrate": "The cell has Al₆₄ and one adatom, in 10.95 × 10.95 Å at 60°, and is 22.4 Å high. It was cut from the fcc crystal (a = 3.990 Å in r²SCAN+rVV10), with close-packed rows along x, and its lowest 32 atoms are held. The clean slab was relaxed in each semilocal method, also from one random shake, which found nothing lower by over 0.02 eV. No other reconstruction was tried, whatever the real face does.", "method": {"r²SCAN+rVV10": "Plane-wave PAW in the DFT code, with a cutoff of 510 eV (the middle of a smooth one), 3 × 3 k-points centred on Γ, Gaussian smearing of 0.15 eV extrapolated to zero, and a dipole correction. Spin is collinear, with a free moment. Each site and saddle is converged to 0.03 eV/Å on DFT's own forces, and each saddle's DFT curvature along its path is negative or nearly zero, unless a doubt says otherwise. Forces had an SCF tolerance of 1e-6 eV an atom, which is looser than the default. Each energy had the default, and the program's search for lower electronic states.", "PBEsol": "Converged in the same way at its own lattice constant (+0.6%), with a cutoff of 420 eV. r²SCAN+rVV10's points didn't give its barriers, so it had a search of its own, from those paths.", "RPBE": "Converged in the same way at its own lattice constant (+1.9%), with a cutoff of 420 eV. r²SCAN+rVV10's points didn't give its barriers, so it had a search of its own, from those paths.", "search": "The learned potential PET-OMat-S v1.0.0, corrected to this case's 29 r²SCAN+rVV10 points, proposed the structures. From 6 unlike places it found 2 sites and traced 2 paths between sites. Exchange with the surface's atoms isn't covered. Every energy here is DFT's, but which sites a saddle joins, and the stability of each point in other directions, rest on that corrected potential.", "left_out": "The energies have no zero-point or thermal part, and no spin–orbit coupling. The cell is neutral, and the surface has no defects but those named."}, "known_errors": ["No measurement on a strained, capped, alloyed or partly covered metal was compared. Against 87 measured barriers on flat faces, mostly of metals, r²SCAN+rVV10's median error is 26% (0.08 eV), more often too high than too low, which misses our mark of 20%. Between cases that share an adatom or a substrate and differ by over 0.1 eV, it has the right order in 169 of 186 pairs, with a mean error of 47% of the mean difference. The measurements have errors too, and those of different laboratories sometimes differ severalfold. On the 67 that all three have, the median errors are 25% in r²SCAN+rVV10, 26% in PBEsol and 19% in RPBE.", "Against 26 measured adsorption energies of metal atoms, nearly all on metals, r²SCAN+rVV10's median error is 26% (0.53 eV; always guessing the measured median gives 15%), and it binds too strongly in 21. That misses our mark of 10%.", "A harder search from other starts, begun on another potential, was made for 24 random cases of this sort. It changed none of 31 barriers by over 0.03 eV, and 2 more had a value in only one of the searches. Rearranged structures are only met by chance, and it met one over 0.1 eV below the usual search's lowest in 1 of those cases. In one its lowest site was 1.6 eV (20%) higher.", "In 15 random cases on flat metals, two more layers with a finer k-mesh and more vacuum changed barriers by a mean of 0.01 eV (2% of their mean size) and at most 0.03 eV, and adsorption energies by a mean of 0.04 eV (1% or less of their mean size) and at most 0.14 eV. In 1 case the larger cell gave no barrier. In one more the two cells' lowest sites were unlike structures, 2.8 eV apart.", "In 11 random cases on flat metals, a wider cell changed barriers by a mean of 0.01 eV (3% of their mean size) and at most 0.07 eV, and adsorption energies by a mean of 0.04 eV (1% of their mean size) and at most 0.11 eV. In one more the two cells' lowest sites were unlike structures, 1.1 eV apart."], "meanings": "An adsorption energy is from the clean slab and the free atom, and is negative where the atom binds. A barrier for hopping is the highest saddle on the lowest route that was found from the adatom's lowest site to a copy of it, less that site's energy. A structure counts as rearranged, and not as a site, if an atom of the slab has left its place, or if the adatom lies over 2 Å below where it would touch the slab from above (by covalent radii).", "doubts": ["Some of these results are doubtful; see the notes after them."], "energies_eV": {"barrier for hopping, in the easiest direction": {"r²SCAN+rVV10": 0.124, "PBEsol": 0.206, "RPBE": 0.16}, "adsorption energy": {"r²SCAN+rVV10": -3.001, "PBEsol": -4.197, "RPBE": -3.016}, "adsorption energy in the rearranged structure": {"r²SCAN+rVV10": -4.756}}, "agreement_between_methods": ["The barrier for hopping spans 0.082 eV among these 3 methods, or 50% of their mean size.", "The adsorption energy spans 1.196 eV among these 3 methods, or 35% of their mean size.", "They agree on the sign of each energy that more than one of them gives."], "rates_per_second": {"about": "At 25, 100, 250 and 400 °C, for crossing one copy of that saddle from the site that its barrier counts from, by transition-state theory with no tunnelling or recrossing. Every method takes r²SCAN+rVV10's prefactors, which treat the adatom alone, on a held slab, as a quantum harmonic oscillator. The prefactors haven't been checked against measurements, and an error of 0.1 eV in a barrier changes a rate 49-fold at 25 °C and 5.6-fold at 400 °C.", "hopping, in the easiest direction": {"prefactor": "3.9e12, 3.9e12, 3.8e12, 3.8e12 (from vibrations of 3.6, 3.6 and 5.3 THz at the site, and 3.5 and 5.0 THz across the saddle)", "note": "The barrier is under 3 kT from 250 °C in r²SCAN+rVV10, and from 400 °C in RPBE. The motion is then no longer by separate hops, and the rate is only a scale.", "r²SCAN+rVV10": "3.1e10, 8.2e10, 2.5e11, 4.5e11", "PBEsol": "1.3e9, 6.4e9, 4.0e10, 1.1e11", "RPBE": "7.7e9, 2.7e10, 1.1e11, 2.4e11", "fastest_over_slowest": "24, 13, 6.2, 4.1"}}, "routes_in_r²SCAN+rVV10": {"barrier for hopping, in the easiest direction": "Routes of this height span the whole plane. On the corrected potential one of them has 3 moves, of 0.5, 1.8 and 0.5 Å, and advances by (2.7, 0.0) Å."}, "sites_and_saddles_in_r²SCAN+rVV10": {"lowest site": {"place": "an hcp hollow (above an atom of the second layer)", "nearest_neighbours_A": "3 Al at 2.37", "height_over_the_clean_slab's_outermost_atom_A": 1.68, "most_displaced_atom_of_the_slab": "Al, by 0.07 Å", "adatom's_Bader_charge_e": -1.33, "adatom's_Hirshfeld_moment_muB": 1.92, "cell's_moment_muB": 2.29, "change_in_the_work_function_eV": -0.19, "atoms_around_the_adatom_A": "Co 0.00 0.00 0.00; Al -1.42 0.83 -1.71; Al 0.01 -1.64 -1.71; Al 1.43 0.82 -1.71; Al -2.73 -1.58 -1.64; Al 0.01 3.17 -1.64; Al 2.75 -1.58 -1.64; Al 0.01 0.00 -4.03"}, "saddle of the hop": {"energy_over_the_lowest_site_eV": 0.124, "place": "an fcc hollow (above no atom of the second layer)", "nearest_neighbours_A": "2 Al at 2.38, 1 Al at 2.39", "height_over_the_clean_slab's_outermost_atom_A": 1.72, "most_displaced_atom_of_the_slab": "Al, by 0.08 Å", "adatom's_Bader_charge_e": -1.26, "adatom's_Hirshfeld_moment_muB": 1.9, "cell's_moment_muB": 1.8, "change_in_the_work_function_eV": -0.21, "adatom's_rough_share_of_the_motion_along_the_path": 0.59, "atoms_around_the_adatom_A": "Co 0.00 0.00 0.00; Al 1.39 -0.85 -1.73; Al -0.04 1.63 -1.73; Al -1.46 -0.84 -1.71; Al 2.68 1.55 -1.67; Al -0.04 -3.18 -1.69; Al -2.77 1.56 -1.69"}, "other site 1": {"energy_over_the_lowest_site_eV": 0.011, "place": "0.3 Å from a bridge", "nearest_neighbours_A": "2 Al at 2.32, 1 Al at 2.50", "height_over_the_clean_slab's_outermost_atom_A": 1.62, "most_displaced_atom_of_the_slab": "Al, by 0.26 Å", "adatom's_Bader_charge_e": -1.43, "adatom's_Hirshfeld_moment_muB": 1.86, "cell's_moment_muB": 2.27, "change_in_the_work_function_eV": -0.14, "atoms_around_the_adatom_A": "Co 0.00 0.00 0.00; Al -0.98 1.18 -1.74; Al 0.53 -1.44 -1.74; Al 1.77 1.02 -1.44; Al -2.17 -1.25 -1.40; Al 0.46 3.48 -1.61; Al 3.24 -1.34 -1.61; Al 0.47 0.27 -3.98; Al -3.67 1.08 -1.62; Al -0.90 -3.72 -1.62"}, "rearranged structure": {"energy_over_the_lowest_site_eV": -1.755, "place": "beneath the surface", "nearest_neighbours_A": "2 Al at 2.31, 3 Al at 2.34, 1 Al at 2.50, 2 Al at 2.61, 1 Al at 2.74", "height_over_the_clean_slab's_outermost_atom_A": -0.6, "most_displaced_atom_of_the_slab": "Al, by 1.39 Å, with its neighbours 1 Co at 2.34, 2 Al at 2.60 Å", "adatom's_Hirshfeld_moment_muB": 0.0, "change_in_the_work_function_eV": 0.01, "atoms_around_the_adatom_A": "Co 0.00 0.00 0.00; Al -0.72 2.03 0.82; Al -2.12 -0.39 0.82; Al -0.64 -1.27 -1.86; Al 0.78 1.19 -1.86; Al 1.22 -0.70 1.87; Al 1.99 -1.15 -0.98; Al -0.42 -2.51 0.57; Al 1.97 1.62 0.57; Al -1.93 1.12 -1.59; Al 2.30 -2.94 1.11; Al 3.70 -0.52 1.11; Al -3.39 -1.23 -1.73; Al -0.63 3.55 -1.73; Al 0.77 -3.59 -1.74; Al 3.49 1.13 -1.74; Al -3.47 2.00 0.72; Al -0.62 0.36 -4.09"}}, "in_the_other_searches": {"PBEsol": {"lowest site": {"place": "a bridge", "nearest_neighbours_A": "2 Al at 2.20, 1 Al at 2.42, 1 Al at 2.45", "size_of_the_adatom's_moment_muB": 0.0}, "saddle of the easiest hop": {"place": "an fcc hollow (above no atom of the second layer)", "nearest_neighbours_A": "3 Al at 2.24", "size_of_the_adatom's_moment_muB": 0.0}}, "RPBE": {"lowest site": {"place": "a bridge", "nearest_neighbours_A": "2 Al at 2.25, 1 Al at 2.48, 1 Al at 2.50", "size_of_the_adatom's_moment_muB": 0.35}, "saddle of the easiest hop": {"place": "an fcc hollow (above no atom of the second layer)", "nearest_neighbours_A": "2 Al at 2.29, 1 Al at 2.30", "size_of_the_adatom's_moment_muB": 0.66}}}, "clean_surface": {"work_function_eV": {"r²SCAN+rVV10": 4.14, "PBEsol": 4.13, "RPBE": 4.01}}, "free_atom": {"moment_muB": {"r²SCAN+rVV10": 3.0, "PBEsol": 3.0, "RPBE": 3.0}}, "notes_on_the_results": {"doubts": ["The search met a structure in which the atom has gone beneath the surface, or displaced or reacted with its atoms, and which is 1.75 eV lower in r²SCAN+rVV10, 1.90 eV lower in PBEsol and 1.58 eV lower in RPBE. So any barriers are those of a metastable adatom, and the barrier to that structure, which wasn't calculated, may be lower.", "The methods give the adatom unlike spins at its lowest site, with 1.9 μB in r²SCAN+rVV10, 0.0 μB in PBEsol and 0.3 μB in RPBE."]}, "run_times": ["r²SCAN+rVV10 relaxation of a bulk metal in the DFT code (1 atoms): 7 s on 8 vCPUs (AMD EPYC).", "r²SCAN+rVV10 relaxation of a clean slab (64 atoms): 68 s on 16 vCPUs (AMD EPYC).", "search for sites and paths on the learned potential PET-OMat-S v1.0.0 (65 atoms): 296 s on 8 vCPUs (AMD EPYC).", "r²SCAN+rVV10 single points that steer the search in the DFT code, 6 runs (65 atoms): 90 to 270 s each on 16 vCPUs (AMD EPYC 9755, Intel Xeon, Intel Xeon 6975P-C).", "search for sites and paths on the learned potential PET-OMat-S v1.0.0, corrected to the DFT points so far, 11 runs (65 atoms): 90 to 297 s each on 8 vCPUs (AMD EPYC, Intel Xeon).", "r²SCAN+rVV10 points that settle a minimum, and its search for lower states, in the DFT code, 4 runs (65 atoms): 131 to 392 s each on 16 vCPUs (AMD EPYC, Intel Xeon).", "r²SCAN+rVV10 points that settle a saddle, and its search for lower states, in the DFT code, 3 runs (65 atoms): 273 to 444 s each on 16 vCPUs (AMD EPYC, Intel Xeon).", "r²SCAN+rVV10 single point of a clean slab, with the search for lower states, in the DFT code (64 atoms): 214 s on 16 vCPUs (AMD EPYC 9755).", "r²SCAN+rVV10 states of a free atom in the DFT code (1 atoms): 152 s on 8 vCPUs (AMD EPYC).", "r²SCAN+rVV10 single points for the adatom's vibrations in the DFT code, 2 runs (65 atoms): 472 to 554 s each on 16 vCPUs (AMD EPYC 9755).", "PBEsol relaxation of a bulk metal in the DFT code (1 atoms): 5 s on 8 vCPUs (AMD EPYC).", "PBEsol relaxation of a clean slab, 2 runs (64 atoms): 31 to 43 s each on 16 vCPUs (AMD EPYC, Intel Xeon).", "PBEsol single point of a clean slab, with the search for lower states, in the DFT code (64 atoms): 60 s on 16 vCPUs (AMD EPYC).", "PBEsol states of a free atom in the DFT code (1 atoms): 26 s on 8 vCPUs (AMD EPYC).", "PBEsol points that settle a minimum, and its search for lower states, in the DFT code, 3 runs (65 atoms): 115 to 419 s each on 16 vCPUs (Intel Xeon).", "PBEsol points that settle a saddle, and its search for lower states, in the DFT code, 3 runs (65 atoms): 170 to 459 s each on 16 vCPUs (AMD EPYC, Intel Xeon).", "PBEsol single points that steer the search in the DFT code, 3 runs (65 atoms): 34 to 149 s each on 16 vCPUs (Intel Xeon).", "RPBE relaxation of a bulk metal in the DFT code (1 atoms): 6 s on 8 vCPUs (AMD EPYC).", "RPBE relaxation of a clean slab, 2 runs (64 atoms): 24 to 107 s each on 16 vCPUs (Intel Xeon).", "RPBE single point of a clean slab, with the search for lower states, in the DFT code (64 atoms): 262 s on 16 vCPUs (Intel Xeon).", "RPBE states of a free atom in the DFT code (1 atoms): 30 s on 8 vCPUs (AMD EPYC).", "RPBE points that settle a minimum, and its search for lower states, in the DFT code, 3 runs (65 atoms): 193 to 322 s each on 16 vCPUs (Intel Xeon).", "RPBE points that settle a saddle, and its search for lower states, in the DFT code, 2 runs (65 atoms): 108 to 300 s each on 16 vCPUs (AMD EPYC, Intel Xeon).", "RPBE single points that steer the search in the DFT code (65 atoms): 96 s on 16 vCPUs (Intel Xeon)."]}